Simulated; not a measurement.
{"formula": "Sc3Co2Ge3", "space_group": "Cmcm", "property": "surface energy and work function", "of": {"face": "(0 1 0)", "termination": "2 Sc, with 2 Ge at 0.34 Å beneath it as cut"}, "method": {"name": "r²SCAN on a slab", "program": "dft", "known_error": "In our r²SCAN tests on four faces of Fe and Ni, work functions were 0.25 to 1.0 eV too low, and Fe's mean surface energy matched measurement; other magnets' are untested."}, "notes": ["The slab was started in the crystal's magnetic order, and no other was tried at the face.", "The surface stress is rough: in our test on one face of a metal, it went from 0.8 to 1.9 N/m with the mesh and the thickness.", "The moments are sizes, for each element's outermost atoms, however deep those lie. Each is within a sphere whose radius is about 0.4 of its atom's shortest bond, so a change in that bond at the face changes the value by that alone.", "The cut breaks 18.9 Sc–Ge (2.96 to 3.00 Å), 18.9 Sc–Sc (3.34 to 3.52 Å), 7.6 Sc–Co (2.95 Å) and 3.8 Ge–Ge (2.57 Å) bonds per nm², for the two new faces together.", "The slab is bare and stoichiometric. A learned potential (PET-OMat) chose its cut and starting positions, from which r²SCAN relaxed it, with its middle held. A reconstruction may have been missed, and no other thickness was tried.", "The remaining notes are on the crystal's structure and ground state.", "r²SCAN puts the magnetic metals Cr, Fe and Co too low in energy beside many of their compounds, so one that has been made can seem unstable, most of all where that element is among its competing phases.", "r²SCAN can give a metal moments that are too large, or that the real one lacks, and can choose the wrong order."], "structure": {"cell": {"a": 4.029, "b": 9.962, "c": 13.129}, "sites": [["Sc", "4c", 0, 0.1429, 0.25], ["Sc", "8f", 0, 0.4179, 0.1108], ["Co", "8f", 0, 0.2873, 0.5874], ["Ge", "4c", 0, 0.8413, 0.25], ["Ge", "8f", 0, 0.116, 0.0429]], "relaxed_in": "r²SCAN", "starting_structure": "a measured one from the Crystallography Open Database", "slab": {"atoms": 64, "thickness_A": 19.9, "surface_cell": {"a": 4.03, "b": 13.13, "gamma": 90.0}}}, "values": {"surface_energy_J_per_m2": 1.15, "work_function_eV": 3.41, "tensile_surface_stress_averaged_over_directions_N_per_m": 1.0, "outer_atoms_move_out_from_slab_middle_A": {"Sc": -0.17}, "moment_within_spheres_of_topmost_atoms_μB": {"Co": 1.19}, "their_moment_within_spheres_in_the_crystal_μB": {"Co": 1.07}}, "ground_state": {"method": "r²SCAN", "program": "dft", "energy_above_hull_meV_per_atom": 12, "magnetic_order": "antiferromagnetic"}, "run_times": {"this_property": ["The learned potential PET-OMat, first guess at the structure, which DFT may not use (32 atoms): 8 s on 4 vCPUs (AMD EPYC).", "The learned potential PET-OMat, screening and relaxations of candidate slabs, 3 runs (at most 96 atoms): from 77 s (1 face) to 2.2 min (7 faces) on 16 vCPUs (Intel Xeon), summing to 4.8 min.", "r²SCAN relaxation in a fixed cell, 2 runs (spin-polarised, cell with vacuum, 5 steps): 90 s (32 atoms, 36 k-points) and 2.7 min (64 atoms, 27 k-points) on 16 vCPUs (AMD EPYC).", "r²SCAN relaxation in a fixed cell (96 atoms, 12 k-points, spin-polarised, cell with vacuum, 7 steps): 17 s on one H100 GPU.", "r²SCAN single point, 5 runs (spin-polarised): from 95 s (32 atoms, 420 k-points) to 6.0 min (64 atoms, 70 k-points, cell with vacuum) on 16 vCPUs, summing to 15 min.", "r²SCAN single point (96 atoms, 30 k-points, spin-polarised, cell with vacuum): 15 s on one H100 GPU.", "Together these used 6.3 vCPU-hours and 32 s of an H100.", "These runs were for 3 cuts of its faces together."]}}